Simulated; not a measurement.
{"formula": "Bi2Sb2Te3Se3", "space_group": "R3m", "property": "band gap under pressure", "method": {"name": "r²SCAN+rVV10, from cells of slightly less and more volume with the shape and atoms relaxed, at 0 K", "program": "dft", "known_error": "In our tests of r²SCAN on nine mostly stiff crystals without moments, the gap's dE/d ln V was on average 1.0 eV from the measured one and its dE/dP 7 meV per GPa, though a soft crystal's error per GPa can be many times that."}, "notes": ["Its molecules, chains or layers are only weakly bound to one another, so the modulus, and any slope per GPa, is rough.", "The remaining notes are on the crystal's structure and ground state.", "The ground state's two gaps alone don't show whether spin–orbit coupling has inverted the bands.", "Without spin–orbit coupling, the gap in r²SCAN+rVV10 of a compound of Pb, Bi or Po can be far wider than the real one, as it is in PbTe and Bi₂Te₃.", "With spin–orbit coupling a gap in r²SCAN+rVV10 is usually too narrow, unless the bands are inverted, so it needn't be nearer the real one than the gap without."], "caution": "Some of these results are doubtful; see the notes after them.", "values": {"gap_slope_with_pressure_meV_per_GPa": -84.9, "gap_slope_with_log_volume_eV": 2.48, "least_direct_gap_slope_with_log_volume_eV": 2.48, "hydrostatic_bulk_modulus_GPa": 29.2}, "structure": {"cell": {"a": 4.212, "c": 60.521}, "sites": [["Bi", "3a", 0, 0, 0], ["Bi", "3a", 0, 0, 0.4959], ["Sb", "3a", 0, 0, 0.1018], ["Sb", "3a", 0, 0, 0.6058], ["Te", "3a", 0, 0, 0.1924], ["Te", "3a", 0, 0, 0.4069], ["Te", "3a", 0, 0, 0.9106], ["Se", "3a", 0, 0, 0.3023], ["Se", "3a", 0, 0, 0.6919], ["Se", "3a", 0, 0, 0.7984]], "relaxed_in": "r²SCAN+rVV10", "starting_structure": "a calculated one from the Materials Project"}, "ground_state": {"method": "r²SCAN+rVV10", "program": "dft", "energy_above_hull_meV_per_atom": 2, "band_gap_eV": 0.4, "band_gap_with_spin_orbit_eV": 0.11, "magnetic_order": "none"}, "notes_on_the_results": {"notes": ["With 1% less and more volume (steps of 0.01 in ln V), and the shape and atoms relaxed, the pressure changes by +0.31 and −0.27 GPa, which is a bulk modulus of 29.2 GPa. Each 1% of volume changes a by 0.16% and c by 0.69%.", "The r²SCAN+rVV10 gap changes by −25 meV when squeezed and by +25 meV when stretched, so dE/d ln V is 2.48 eV and dE/dP is −84.9 meV per GPa.", "The gap stays direct, so the least direct gap has nearly the same slope.", "Spin–orbit coupling more than halves the gap in r²SCAN+rVV10, so these values, which leave it out, may be far off."]}, "run_times": {"this_property": ["r²SCAN+rVV10 relaxation in a fixed cell, 5 runs (10 atoms, 169 k-points): from 11 s (1 step) to 33 s (5 steps) on 16 vCPUs (AMD EPYC), summing to 93 s.", "r²SCAN+rVV10 single point with band energies, 3 runs (10 atoms, 100 k-points): from 17 s (bands at 15 k-points) to 25 s (bands at 19 k-points) on 4 vCPUs (AMD EPYC), summing to 65 s.", "Together these used 29 vCPU-minutes."]}}